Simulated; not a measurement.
{"fragment": "CH3NCH2", "formula": "C2H5N", "face": "θ-CuAl₂(101)", "about": "Part of a network of reactions for the thermal atomic layer deposition of CuAl2 on itself. The slab was cut from the crystal at rev-vdW-DF2's lattice (a = 6.044, c = 4.870 Å), and is 6.3 Å thick, with its lowest 42% of atoms held and Al and Cu outermost. In rev-vdW-DF2 its surface energy is 20% above that of the lowest face that was tried, (001), at chemical potentials midway between those of the film's equilibria with its two neighbouring solids. In rev-vdW-DF2's tests of this slab with Cl, CO and an adatom, a finer k-mesh than the energies' moved an energy of adsorption by up to 0.03 eV (2.5%), a wider cell (where the site was the same) by 0.01 eV (1.1%), and more held layers by 0.11 eV (10.4%), where the percentages are of those energies' mean size. By rev-vdW-DF2's static energies this ending would take up more Al even at the film's Al-poor limit, so a lone fragment here binds to a face that would probably be partly covered. The film is taken to be this form of the crystal, though it may grow in another, or be amorphous.", "method": "Plane-wave PAW DFT. rev-vdW-DF2 made the structures and vibrations, from starts that learned potentials proposed, and r²SCAN+rVV10, optB88-vdW and RPBE are single points on those structures. optB88-vdW is close kin to rev-vdW-DF2, so their agreement shows little, and RPBE has no dispersion, so it binds large fragments too weakly. A star marks what is adsorbed. Each fragment is alone in its cell on a clean face, where a film that grows is crowded and rough. Energies are electronic, with no zero-point energy unless they say so. The slab is Al48Cu24, with its lowest 30 atoms held, in a cell of 1.41 nm² by 22.5 Å, with a dipole correction. Its k-mesh is 2×2 shifted for structures and 3×3 shifted for energies, which are extrapolated from a Gaussian smearing of 0.2 eV. Each energy had a search for lower electronic states. rev-vdW-DF2's also tested for a magnet, and the other methods have spin only where it found one. Free molecules and solids were relaxed in rev-vdW-DF2 too, in cells and meshes of their own, and each method has one cutoff for them and the slab. Atoms count as bonded within 1.22 times the sum of their covalent radii plus 0.1 Å, and hollows of different stacking aren't told apart. Wavenumbers are with the slab held still, so by the reduced mass the stretch of a bond to one of its atoms is too low, by up to about half where that atom is much the lighter.", "search": "The learned potential PET-MAD relaxed 112 starts, which were made by docking it at random sites. It then tried 64 changes to the lowest. Another learned potential relaxed 144 more starts. DFT relaxed 3 of the proposed structures.", "known_errors": ["Against 9 binding energies of H, O and small molecules on Ru, Rh and Ir, derived from measurements, the mean absolute error was 0.33 eV (29% of the mean size) in rev-vdW-DF2, 0.49 (43%) in r²SCAN+rVV10, 0.33 (29%) in optB88-vdW and 0.29 (25%) in RPBE. In rev-vdW-DF2, all of them were too strong. RPBE's error is mostly that of NH₃ and two alkanes, which it binds too weakly or not at all. In rev-vdW-DF2, 7 differences between them of over 0.2 eV (0.61 on average) were 25% off, and 100% had the right sign. So rev-vdW-DF2 missed our pass mark (0.2 eV and 25%, with differences under 50% off and 85% right in sign). Trends between faces are barely tested. No measured case had a halogen, a precursor or a large ligand, or was on Mo or a compound.", "A random 75 early fragments were searched again, about three times as hard and from another seed. In rev-vdW-DF2 that found a state over 0.1 eV lower (3% of a mean formation energy) in 6 of them, by at most 0.8 eV. The larger ones among them had had about 50 to 65 starts on PET-MAD, where later ones have 112."], "adsorption_energy_eV": {"reaction": "CH3NCH2(g) → CH3NCH2*", "rev-vdW-DF2": -1.58, "r²SCAN+rVV10": -1.78, "optB88-vdW": -1.64, "RPBE": -0.69, "range": "1.09 eV, 77% of their mean size (0.20 eV without RPBE)", "signs": "agree"}, "formation_energy_eV": {"reaction": "2 CH4(g) + NH3(g) → CH3NCH2* + 3 H2(g)", "rev-vdW-DF2": 1.52, "r²SCAN+rVV10": 1.71, "optB88-vdW": 1.4, "RPBE": 2.63, "range": "1.23 eV, 68% of their mean size (0.31 eV without RPBE)", "signs": "agree"}, "desorption": {"about": "Whole, by detailed balance with an ideal gas, assuming that every collision sticks with no barrier, on 15 sites a nm². It may react sooner. The adsorbate's atoms vibrate harmonically on a rigid slab, with imaginary modes and those under 50 cm⁻¹ raised to that, which understates the entropy of what is loosely bound.", "°C": [200, 300, 400], "rev-vdW-DF2_zero_point_change_on_adsorbing_eV": 0.05, "free_energy_of_adsorption_at_10_Pa_eV": {"rev-vdW-DF2": [-0.21, 0.07, 0.35], "r²SCAN+rVV10": [-0.41, -0.13, 0.14], "optB88-vdW": [-0.27, 0.01, 0.28], "RPBE": [0.69, 0.97, 1.24]}, "log10_rate_constant_per_s": {"rev-vdW-DF2": [1.9, 4.7, 6.6], "r²SCAN+rVV10": [-0.3, 2.9, 5.1], "optB88-vdW": [1.2, 4.1, 6.1], "RPBE": [11.4, 12.5, 13.3], "range": [11.7, 9.6, 8.2], "range_without_RPBE": [2.2, 1.8, 1.5]}}, "in_rev-vdW-DF2": {"bonded": "C to 1 Al; N to 1 Al and 1 Cu", "bonds_to_the_slab_Å": {"C1–Al(s)": [2.0], "N4–Al(s)": [1.92], "N4–Cu(s)": [2.07]}, "own_bonds_Å": {"C1–H2": 1.11, "C1–H3": 1.11, "C1–N4": 1.48, "N4–C5": 1.47, "C5–H6": 1.1, "C5–H7": 1.11, "C5–H8": 1.1}, "bader_charge_e": -1.36, "bader_charges_e": {"C1": -0.34, "H2": -0.0, "H3": -0.01, "N4": -1.31, "C5": 0.31, "H6": 0.0, "H7": 0.0, "H8": -0.01}, "work_function_eV": {"clean": 4.6, "with_it": 4.37}, "d_band_centre_of_the_bonded_atoms_when_clean_eV": -3.3, "largest_move_of_a_slab_atom_Å": 0.45, "wavenumbers_cm-1": "135 154 181 258 271 350 408 573 621 897 1055 1087 1090 1154 1187 1386 1409 1418 1442 2842 2878 2899 2942 2962", "poses_and_their_eV_above_it_on_the_structures_mesh": [["C to 1 Al; N to 1 Al and 1 Cu", 0.0], ["C to 1 Al; N to 1 Al and 1 Cu", 0.06], ["C to 1 Al; N to 1 Al and 1 Cu", 0.16]], "structure_Å": "C1 0.00 0.00 1.53; H2 -0.65 -0.53 2.26; H3 0.39 0.91 2.05; N4 1.11 -0.88 1.10; C5 1.87 -1.39 2.24; H6 1.23 -2.01 2.90; H7 2.28 -0.55 2.84; H8 2.71 -2.01 1.90; Al(s) -1.08 0.51 -0.08; Al(s) 2.09 -0.33 -0.45; Cu(s) 0.20 -2.18 -0.24"}, "run_times": ["a search for a fragment's poses with the learned potential PET-MAD (80 atoms): 335 s on 16 vCPUs (Intel Xeon).", "relaxations with a learned potential, and not DFT (80 atoms): 14 s on one shared H100.", "rev-vdW-DF2 relaxation of a slab, 4 runs (72 to 80 atoms): 39 to 73 s each on 16 vCPUs (AMD EPYC, Intel Xeon).", "rev-vdW-DF2 single point on a slab, with a search for lower electronic states, 3 runs (72 to 80 atoms): 18 to 332 s each on 16 vCPUs (AMD EPYC, Intel Xeon).", "r²SCAN+rVV10 single point on a slab, with a search for lower electronic states, 2 runs (72 to 80 atoms): 148 to 152 s each on 16 vCPUs (Intel Xeon).", "optB88-vdW single point on a slab, with a search for lower electronic states, 2 runs (72 to 80 atoms): 28 to 58 s each on 16 vCPUs (AMD EPYC).", "RPBE single point on a slab, with a search for lower electronic states, 2 runs (72 to 80 atoms): 21 to 41 s each on 16 vCPUs (AMD EPYC, Intel Xeon).", "rev-vdW-DF2 force constants of an adsorbate by finite differences in the DFT code, 2 runs (80 atoms): 392 to 401 s each on 16 vCPUs (AMD EPYC)."]}